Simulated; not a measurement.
{"formula": "Zn2GaAl", "space_group": "P4/mmm", "property": "orbital make-up of the electronic states", "method": {"name": "r²SCAN, with Löwdin's projections of the states", "program": "our DFT code", "known_error": "In our tests on 61 crystals, our DFT code and VASP agreed within 0.05 eV on a centre and 1 point on a share nine times in ten, but another choice of orbitals often changes a share by 10 to 60% of itself, and typically moves a centre by 0.1 eV, or by 0.3 for an early metal's d and 0.7 for a metal's p."}, "notes": ["Our DFT code projects the states on free atoms' orbitals, made orthogonal by Löwdin's method, and our own script averages over energy, so counts and shares are approximate.", "A shell's centre is the mean energy of the middle 80% of its filled states, over all its element's atoms, and its marks are the means around their 10% and 90% points. Its count includes its share of the bonds, so a formally empty shell has one too.", "In our tests against measurement (in arXiv:1505.05245 and arXiv:2007.11150), r²SCAN put the d states of Zn and Cd 1.6 to 3.2 eV too high.", "Energies are from the Fermi level, and states are counted down to −17 eV. A shell may have gaps between its marks, so its centre is a mean and needn't be a level. Weight in a distant band can pull a mark far out, and the centre too.", "Densities of states are of both spins, and are converged to about 5%, except beside narrow peaks and in dips. Those at the Fermi level are averaged over about 0.1 eV, so beside a steep edge they take in its tail."], "caution": "Some of these results are doubtful; see the notes after them.", "values": {"filled_shells": {"Zn 3d": {"electrons_per_atom": 9.9, "centre_eV": -7.96, "lower_mark_eV": -8.4, "upper_mark_eV": -7.5}, "Ga 4s": {"electrons_per_atom": 1.3, "centre_eV": -6.52, "lower_mark_eV": -10.4, "upper_mark_eV": -1.5}, "Ga 4p": {"electrons_per_atom": 2.8, "centre_eV": -4.3, "lower_mark_eV": -8.8, "upper_mark_eV": -0.9}, "Al 3p": {"electrons_per_atom": 2.6, "centre_eV": -4.68, "lower_mark_eV": -9.4, "upper_mark_eV": -1.0}}, "states_at_the_fermi_level_per_eV_per_atom": 0.29, "mean_states_per_eV_per_atom_in_ranges_from_the_fermi_level": {"−1.5 to 0 eV": 0.29, "−0.3 to 0 eV": 0.3, "0 to 0.3 eV": 0.3, "0 to 1.5 eV": 0.33}, "shares_at_the_fermi_level_percent": {"Ga 4p": 26, "Al 3p": 22, "Ga 4s": 8, "Zn 3d": 2, "the rest": 42}, "states_at_the_fermi_level_per_eV_per_atom_of_its_element": {"Zn 3d": 0.013, "Ga 4s": 0.093, "Ga 4p": 0.3, "Al 3p": 0.26}}, "structure": {"cell": {"a": 3.942, "c": 3.983}, "sites": [["Zn", "2e", 0, 0.5, 0.5], ["Ga", "1a", 0, 0, 0], ["Al", "1c", 0.5, 0.5, 0]], "relaxed_in": "r²SCAN", "starting_structure": "a calculated one from the Alexandria database"}, "ground_state": {"method": "r²SCAN", "program": "our DFT code", "energy_above_hull_meV_per_atom": 72, "magnetic_order": "none"}, "notes_on_the_results": {"notes": ["Within 1.5 eV of the Fermi level the density of states, per eV and atom and averaged over about 0.1 eV, is highest (0.39) at the upper end of that range. Within 1.5 eV of the Fermi level it is lowest (0.27) at −0.75 eV.", "The rest of the states lies in shells that aren't named, such as most elements' outer s, or in no orbital, as between the atoms. At the Fermi level it is so large that the named shells are a poor description. Most metals' empty p shells aren't projected on, so their neighbours' counts and shares take in part of that weight."]}, "run_times": {"this_property": ["Our DFT code, r²SCAN single point with density of states (4 atoms, 9×9×9 k-mesh, 17×17×17 k-mesh for the density of states): 20 s on 4 vCPUs (Intel Xeon)."]}}